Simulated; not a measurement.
{"formula": "Rb2PtTeSe", "space_group": "Imm2", "property": "effective masses", "method": {"name": "r²SCAN+rVV10 without spin–orbit coupling or phonons, as the bare bands' conductivity masses, averaged over each edge's carriers at 300 K", "program": "The DFT code and BoltzTraP2 26.3.1", "known_error": "In our tests against HSE06 with spin–orbit coupling, r²SCAN's mean masses were 8% off for the electrons of 12 semiconductors and 13% off for the holes of nine, which were mostly too light."}, "notes": ["A carrier's mass is the harmonic mean over directions.", "The distance to the next band is the least at one k-point, among the states within 0.1 eV of the edge.", "Spin–orbit coupling on its heavy atoms can change the masses markedly.", "Coordinates of k are in the reciprocal axes of the conventional cell.", "The remaining notes are on the crystal's structure and ground state.", "Without spin–orbit coupling, a narrow gap in r²SCAN+rVV10 of a compound of Sb, Te, Hg or Tl can be too wide as well as too narrow."], "caution": "Some of these results are doubtful; see the notes after them.", "values": {"electron_mass_mₑ": 0.56, "electron_masses_by_direction_mₑ": {"along a": 0.32, "along c": 0.5, "along b": 6.6}, "electron_density_of_states_mass_mₑ": 2.1, "effective_density_of_conduction_states_at_300_K_per_cm3": 7.6e+19, "conduction_bottom_at": "near k = (0.26, 0.07, 0.49)", "distance_to_the_next_conduction_band_eV": 2.01, "hole_mass_mₑ": 1.2, "hole_masses_by_direction_mₑ": {"along a": 0.57, "along c": 1.7, "along b": 18}, "hole_density_of_states_mass_mₑ": 4.5, "effective_density_of_valence_states_at_300_K_per_cm3": 2.4e+20, "valence_top_at": "Γ", "distance_to_the_next_valence_band_eV": 0.37}, "structure": {"cell": {"a": 3.887, "b": 10.382, "c": 7.817}, "sites": [["Rb", "4d", 0, 0.1979, 0], ["Pt", "2a", 0, 0, 0.4746], ["Te", "2b", 0, 0.5, 0.1999], ["Se", "2b", 0, 0.5, 0.7686]], "relaxed_in": "r²SCAN+rVV10", "starting_structure": "a calculated one from the Open Quantum Materials Database"}, "ground_state": {"method": "r²SCAN+rVV10", "program": "dft", "energy_above_hull_meV_per_atom": 16, "magnetic_order": "none"}, "notes_on_the_results": {"notes": ["HSE06 puts the valence top near k = (0.48, 0, 0), so the holes' masses may differ from these.", "With spin–orbit coupling the valence top is at a point near k = (0, 0.17, 0), so the holes' masses may differ from these."]}, "run_times": {"this_property": ["r²SCAN+rVV10 single point with band energies, 3 runs (5 atoms, 72 k-points): from 5 s (bands at 1 k-point) to 10 s (bands at 77 k-points) on 4 vCPUs (AMD EPYC), summing to 24 s.", "r²SCAN+rVV10 single point with band energies, 4 runs (5 atoms, 72 k-points): from 6 s to 18 s (both of those: bands at 320 k-points) on 16 vCPUs, summing to 39 s.", "BoltzTraP2, band interpolation and Boltzmann transport (5 atoms, 3 bands, 695 irreducible k-points): 34 s on 4 vCPUs (AMD EPYC).", "Together these used 14 vCPU-minutes."]}}